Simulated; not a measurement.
{"formula": "Hf6Zn5In", "space_group": "Immm", "property": "orbital make-up of the electronic states", "method": {"name": "r²SCAN, with Löwdin's projections of the states", "program": "our DFT code", "known_error": "In our tests on 61 crystals, our DFT code and VASP agreed within 0.05 eV on a centre and 1 point on a share nine times in ten, but another choice of orbitals often changes a share by 10 to 60% of itself, and typically moves a centre by 0.1 eV, or by 0.3 for an early metal's d and 0.7 for a metal's p."}, "notes": ["Our DFT code projects the states on free atoms' orbitals, made orthogonal by Löwdin's method, and our own script averages over energy, so counts and shares are approximate.", "A shell's centre is the mean energy of the middle 80% of its filled states, over all its element's atoms, and its marks are the means around their 10% and 90% points. Its count includes its share of the bonds, so a formally empty shell has one too.", "In our tests against measurement (in arXiv:1505.05245 and arXiv:2007.11150), r²SCAN put the d states of Zn and Cd 1.6 to 3.2 eV too high.", "Energies are from the Fermi level, and states are counted down to −17 eV. A shell may have gaps between its marks, so its centre is a mean and needn't be a level. Weight in a distant band can pull a mark far out, and the centre too.", "Densities of states are of both spins, and are converged to about 5%, except beside narrow peaks and in dips. Those at the Fermi level are averaged over about 0.1 eV, so beside a steep edge they take in its tail.", "The rest of the states lies in shells that aren't named, such as most elements' outer s, or in no orbital, as between the atoms. Most metals' empty p shells aren't projected on, so their neighbours' counts and shares take in part of that weight.", "These states are calculated without spin–orbit coupling, which would split Hf 5d and In 5p."], "structure": {"cell": {"a": 4.409, "b": 7.545, "c": 13.229}, "sites": [["Hf", "4g", 0, 0.2337, 0], ["Hf", "8l", 0, 0.2584, 0.3312], ["Zn", "2b", 0, 0.5, 0.5], ["Zn", "4i", 0, 0, 0.1731], ["Zn", "4j", 0.5, 0, 0.3367], ["In", "2c", 0.5, 0.5, 0]], "relaxed_in": "r²SCAN", "starting_structure": "a calculated one from the Alexandria database"}, "values": {"filled_shells": {"Hf 5d": {"electrons_per_atom": 3.5, "centre_eV": -1.9, "lower_mark_eV": -5.4, "upper_mark_eV": -0.4}, "Zn 3d": {"electrons_per_atom": 9.9, "centre_eV": -7.35, "lower_mark_eV": -7.5, "upper_mark_eV": -7.1}, "In 5s": {"electrons_per_atom": 1.1, "centre_eV": -6.59, "lower_mark_eV": -8.6, "upper_mark_eV": -3.5}, "In 5p": {"electrons_per_atom": 2.8, "centre_eV": -2.94, "lower_mark_eV": -6.4, "upper_mark_eV": -0.8}}, "states_at_the_fermi_level_per_eV_per_atom": 0.52, "mean_states_per_eV_per_atom_in_ranges_from_the_fermi_level": {"−1.5 to 0 eV": 0.73, "−0.3 to 0 eV": 0.56, "0 to 0.3 eV": 0.53, "0 to 1.5 eV": 0.54}, "shares_at_the_fermi_level_percent": {"Hf 5d": 83, "In 5p": 3, "Zn 3d": 1, "the rest": 13}, "states_at_the_fermi_level_per_eV_per_atom_of_its_element": {"Hf 5d": 0.87, "Zn 3d": 0.011, "In 5s": 0.015, "In 5p": 0.17}}, "ground_state": {"method": "r²SCAN", "program": "our DFT code", "energy_above_hull_meV_per_atom": 53, "magnetic_order": "none"}, "notes_on_the_results": {"notes": ["Within 1.5 eV of the Fermi level the density of states, per eV and atom and averaged over about 0.1 eV, is highest (1.16) at −0.70 eV. It stays above half of that from −1.28 to −0.18 eV. Within 1.5 eV of the Fermi level it is lowest (0.44) at +1.35 eV."]}, "run_times": {"this_property": ["Our DFT code, r²SCAN single point with density of states (12 atoms, 9×9×9 k-mesh, 16×16×16 k-mesh for the density of states): 3.0 min on 16 vCPUs (Intel Xeon)."]}}